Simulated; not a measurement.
{"property": "hyperfine couplings of a paramagnetic defect, as ESR and ENDOR would see them", "host": "bulk hexagonal BN", "formula": "BN", "defect": "C on a site of N", "symbol": "C_N", "charge": 0, "spin_S": "1/2", "method": "Every coupling is calculated by DFT, and not measured, in the plane-wave PAW program VASP 6.6.1 (a patched build), with the tensors as in Szász, Hornos, Marsman and Gali (Phys. Rev. B 88, 075202). Each is under its method's name: the screened hybrid HSE06; DD-PBE0, an unscreened hybrid with a share of 1/ε∞ = 0.262 of exact exchange (with ε∞ from r²SCAN in our DFT code); the meta-GGA r²SCAN; or the GGA PBEsol. With less exact exchange a trapped carrier tends to spread further. The cell has 168 sites, on the measured lattice (Wyckoff, Crystal Structures, volume 1, 1963), with the Γ point alone, a cutoff of 400 eV and the PAW files B, C and N. The starting structure and the spin came from an earlier search over sites, shapes and spins, in r²SCAN and HSE06 in our DFT code. HSE06 relaxed it at that spin, aiming at forces under 0.05 eV/Å. Each method was then made self-consistent at that one structure and spin, from HSE06's orbitals. The contact term includes VASP's perturbative term for the core's polarisation at B, C and N, which VASP finds with a GGA's potential in every method. The calculation is scalar-relativistic, with no spin–orbit coupling, and so has no g shift and no orbital term. It has no vibrations either. Nuclear spins, moments and abundances are from EasySpin's table, after Stone (IAEA INDC(NDS)-0658 and 0650).", "lab_check": "For nuclei other than transition-metal guests' own, the method passed its check against 73 measured couplings of 45 centres: HSE06's median error in a coupling's size was 7%, with 65 within 30%. DD-PBE0's was 7%, r²SCAN's 10% and PBEsol's 19%. HSE06's median error in 16 measured quadrupole couplings' sizes was 8%, and 58 of 71 centres had the point group of their source's model. Signs weren't checked, and many of the measured values were read from abstracts or from others' tables. Another 8 measured centres have no finished calculation.", "known_error": "In tests in HSE06 on a few centres, the largest coupling of the atom with the most spin changed by up to 7% in a cell twice as large (5 centres, in SiC, AlN, Si₃N₄ and HfO₂), by up to 3% with a higher cutoff and finer grids (9 centres), and by under 1% when relaxed further (10). In the first two of those tests, weaker couplings changed by up to 11% and 6%. All of those were at the Γ point. For five more centres in smaller cells of InGaZnO₄, In₂O₃ and ZnO, three of them at a mean-value point, the higher cutoff and finer grids changed none by over 4%. In narrower gaps the spin reaches further, and the errors are larger: for Se⁺ in Si, in PBEsol, 512 sites on a mesh changed the nearest Si's coupling by about 20%, and a weaker one by over a factor of two. Each PAW file was tested on a few small radicals or free ions, against all-electron X2C in PySCF in the same functional, with the coupling's operator by our own code. Each isotope below has VASP's error in a for the worst test with s-like spin, and for the worst with pure p or d spin, whose a comes from polarisation alone, where there was such a test. Those errors are percentages of the all-electron HSE06 value, and a positive one lies on the side away from zero. With p or d spin, much of r²SCAN's and PBEsol's difference from HSE06 in a is this error in the core's treatment, so b and the atoms' spins compare the functionals more fairly. The field gradients weren't tested in that way. Quadrupole couplings of B, Zn, Ga, Ge and In may be somewhat off. Searching 61 defects again, with three times the random moves, found a lower state at 7 of their 183 stable charges (4%).", "definitions": "Couplings are for H = S·A·I, with the state's whole spin S, and include the sign of the isotope's magnetic moment. The isotropic part a is the contact term. The axial part b is half of the dipolar principal value of largest size, so an axial tensor has a + 2b along its axis and a − b across it. At g = 2, 28.0 MHz splits a line by 1 mT. Vzz is the electric field gradient's principal value of largest size, and η is |Vxx − Vyy|/|Vzz|. In the methods other than HSE06, b and Vzz are from the principal values whose axes lie nearest to HSE06's. An atom's spin is the net spin, in electrons, of all the space that is nearer to it than to any other atom, so a vacancy's is shared among its neighbours. The parts by angular momentum are those within its PAW sphere, which misses much of a diffuse orbital and can take in some of a neighbour's. Places are in Å from the defect's middle. They and the axes are in the Cartesian frame of the primitive cell below. A small v is a vacancy.", "structure_in_HSE06": {"in_words": "One C lies on a 3-fold site of N, with 3 B at 1.51 Å.", "atoms_as_element_x_y_z_spin": ["C 0.00 0.00 0.00 0.61", "B 0.00 -1.51 0.00 0.04", "B -1.31 0.76 0.00 0.04", "B 1.31 0.76 0.00 0.04"]}, "spin_on_all_atoms_by_element": {"HSE06": {"B": 0.15, "C": 0.61, "N": 0.23}, "DD-PBE0": {"B": 0.15, "C": 0.62, "N": 0.23}, "r²SCAN": {"B": 0.13, "C": 0.6, "N": 0.28}, "PBEsol": {"B": 0.17, "C": 0.52, "N": 0.31}}, "isotopes": {"¹³C": {"I": "1/2", "γ/2π_MHz/T": 10.708, "natural_abundance_percent": 1.07, "tests_on_radicals": {"with s-like spin": {"all_electron_a_in_HSE06_MHz": 288, "VASP's_error_percent": {"HSE06": 1, "r²SCAN": 9, "PBEsol": 5}}, "with pure p spin": {"all_electron_a_in_HSE06_MHz": 83.2, "VASP's_error_percent": {"HSE06": 5, "r²SCAN": 40, "PBEsol": 19}}, "VASP's_error_in_b_in_HSE06_percent": 3}}, "¹¹B": {"I": "3/2", "γ/2π_MHz/T": 13.663, "Q_barn": 0.04059, "natural_abundance_percent": 80.1, "tests_on_radicals": {"with s-like spin": {"all_electron_a_in_HSE06_MHz": 375, "VASP's_error_percent": {"HSE06": 1, "r²SCAN": 2, "PBEsol": 4}}, "with pure p spin": {"all_electron_a_in_HSE06_MHz": -22.0, "VASP's_error_percent": {"HSE06": 99, "r²SCAN": -81, "PBEsol": 5}}, "VASP's_error_in_b_in_HSE06_percent": 2}}, "¹⁴N": {"I": "1", "γ/2π_MHz/T": 3.078, "Q_barn": 0.02044, "natural_abundance_percent": 99.632, "tests_on_radicals": {"with s-like spin": {"all_electron_a_in_HSE06_MHz": 127, "VASP's_error_percent": {"HSE06": 2, "r²SCAN": 13, "PBEsol": 5}}, "with pure p spin": {"all_electron_a_in_HSE06_MHz": 26.2, "VASP's_error_percent": {"HSE06": 6, "r²SCAN": 67, "PBEsol": 22}}, "VASP's_error_in_b_in_HSE06_percent": 3}}}, "about_the_shells": "No symmetry was imposed on the runs. The approximate point group has those of the crystal's operations that keep the nearby atoms within 0.07 Å (0.2 Å in a flexible network, if its bonds match), and the main spins and their couplings within 15%, in HSE06 or on a mesh if one was run. Spins and tensors are averaged over it, since the supercell and its k-point often have less symmetry than the defect. Where they split like nuclei by more than that, the group found is too low. A shell is the nuclei of one element that lie about as far from the defect's middle and whose principal values match within about 5% of the largest, by symmetry or by chance. Its values are their mean, and its place, neighbours and axis are those of one of them. Only the defect's own atoms, those with the most spin and the most strongly coupled are given, and none that lies nearly as close to the defect's image in the next cell. The values are for one frozen structure, whose spin can be gathered on fewer atoms than ESR finds. A real centre that hops or tunnels between like distortions shows their average, and one on another of the host's sites may differ.", "approximate_point_group": "D3h", "shells": [{"nucleus": "¹³C", "count": 1, "role": "the defect's own and the one with the most spin in HSE06", "place_Å": "0.00 0.00 0.00", "neighbours": "3 B at 1.51 Å", "spin_on_each_atom": {"HSE06": 0.614, "DD-PBE0": 0.618, "r²SCAN": 0.599, "PBEsol": 0.523}, "spin_in_its_sphere_in_HSE06": {"s": 0.014, "p": 0.303}, "isotropic_a_MHz": {"HSE06": 28.5, "DD-PBE0": 28.7, "r²SCAN": 66.7}, "core's_part_of_a_in_HSE06_MHz": -60.6, "axial_b_MHz": {"HSE06": 54.7, "DD-PBE0": 55.1, "r²SCAN": 54.8, "PBEsol": 46.8}, "principal_values_in_HSE06_MHz": [138, -26.2, -26.2], "axis_of_b_in_HSE06": "0.00 0.00 1.00"}, {"nucleus": "¹¹B", "count": 3, "place_Å": "1.31 0.76 0.00", "from_the_nearest_atom_with_the_most_spin_Å": 1.51, "neighbours": "2 N at 1.44 Å and 1 C at 1.51 Å", "spin_on_each_atom": {"HSE06": 0.04, "DD-PBE0": 0.04, "r²SCAN": 0.032, "PBEsol": 0.038}, "spin_in_its_sphere_in_HSE06": {"s": -0.003, "p": 0.007}, "isotropic_a_MHz": {"HSE06": -19.3, "DD-PBE0": -19.3, "r²SCAN": -20.9, "PBEsol": -15.0}, "core's_part_of_a_in_HSE06_MHz": -1.06, "axial_b_MHz": {"HSE06": -2.22, "DD-PBE0": -2.23, "r²SCAN": -1.99, "PBEsol": -2.04}, "principal_values_in_HSE06_MHz": [-23.7, -17.7, -16.4], "axis_of_b_in_HSE06": "-0.50 0.87 0.00", "quadrupole_coupling_eQVzz/h_MHz": {"HSE06": 4.17, "DD-PBE0": 4.19, "r²SCAN": 4.2, "PBEsol": 3.88}, "η_in_HSE06": 0.24}, {"nucleus": "¹⁴N", "count": 6, "place_Å": "2.54 0.01 0.00", "from_the_nearest_atom_with_the_most_spin_Å": 2.54, "neighbours": "3 B at 1.44 to 1.45 Å", "spin_on_each_atom": {"HSE06": 0.023, "DD-PBE0": 0.023, "r²SCAN": 0.026, "PBEsol": 0.027}, "spin_in_its_sphere_in_HSE06": {"p": 0.016}, "isotropic_a_MHz": {"HSE06": 0.53, "DD-PBE0": 0.53, "r²SCAN": 1.36, "PBEsol": 0.06}, "core's_part_of_a_in_HSE06_MHz": -1.25, "axial_b_MHz": {"HSE06": 1.21, "DD-PBE0": 1.2, "r²SCAN": 1.35, "PBEsol": 1.36}, "principal_values_in_HSE06_MHz": [2.95, -0.96, -0.39], "axis_of_b_in_HSE06": "0.00 0.00 1.00", "quadrupole_coupling_eQVzz/h_MHz": {"HSE06": -0.42, "DD-PBE0": -0.41, "r²SCAN": -0.48, "PBEsol": -0.57}, "η_in_HSE06": 0.18}, {"nucleus": "¹¹B", "count": 3, "place_Å": "2.51 -1.45 0.00", "from_the_nearest_atom_with_the_most_spin_Å": 2.9, "neighbours": "3 N at 1.44 to 1.46 Å", "spin_on_each_atom": {"HSE06": 0.009, "DD-PBE0": 0.009, "r²SCAN": 0.008, "PBEsol": 0.011}, "spin_in_its_sphere_in_HSE06": {"p": 0.005}, "isotropic_a_MHz": {"HSE06": -1.31, "DD-PBE0": -1.28, "r²SCAN": -1.56, "PBEsol": -1.27}, "core's_part_of_a_in_HSE06_MHz": -0.93, "axial_b_MHz": {"HSE06": -0.52, "DD-PBE0": -0.52, "r²SCAN": -0.47, "PBEsol": -0.53}, "principal_values_in_HSE06_MHz": [-2.35, -0.9, -0.7], "axis_of_b_in_HSE06": "0.50 0.87 0.00", "quadrupole_coupling_eQVzz/h_MHz": {"HSE06": 3.76, "DD-PBE0": 3.78, "r²SCAN": 3.79, "PBEsol": 3.49}, "η_in_HSE06": 0.01}, {"nucleus": "¹¹B", "count": 6, "place_Å": "-1.26 -3.64 0.00", "from_the_nearest_atom_with_the_most_spin_Å": 3.85, "neighbours": "3 N at 1.44 to 1.45 Å", "spin_on_each_atom": {"HSE06": 0.0, "DD-PBE0": 0.0, "r²SCAN": 0.0, "PBEsol": 0.001}, "spin_in_its_sphere_in_HSE06": {"p": -0.001}, "isotropic_a_MHz": {"HSE06": -1.5, "DD-PBE0": -1.5, "r²SCAN": -1.87, "PBEsol": -1.46}, "core's_part_of_a_in_HSE06_MHz": 0.13, "axial_b_MHz": {"HSE06": 0.38, "DD-PBE0": 0.38, "r²SCAN": 0.38, "PBEsol": 0.35}, "principal_values_in_HSE06_MHz": [-1.94, -1.83, -0.73], "axis_of_b_in_HSE06": "0.21 0.98 0.00", "quadrupole_coupling_eQVzz/h_MHz": {"HSE06": 3.75, "DD-PBE0": 3.77, "r²SCAN": 3.78, "PBEsol": 3.48}, "η_in_HSE06": 0.02}, {"nucleus": "¹¹B", "count": 2, "place_Å": "0.00 -0.04 3.32", "from_the_nearest_atom_with_the_most_spin_Å": 3.32, "neighbours": "3 N at 1.45 Å", "spin_on_each_atom": {"HSE06": 0.004, "DD-PBE0": 0.004, "r²SCAN": 0.004, "PBEsol": 0.005}, "isotropic_a_MHz": {"HSE06": 0.3, "DD-PBE0": 0.3, "r²SCAN": 0.48, "PBEsol": 0.33}, "core's_part_of_a_in_HSE06_MHz": 0.1, "axial_b_MHz": {"HSE06": 0.57, "DD-PBE0": 0.58, "r²SCAN": 0.54, "PBEsol": 0.56}, "principal_values_in_HSE06_MHz": [1.45, -0.27, -0.27], "axis_of_b_in_HSE06": "0.00 0.00 1.00", "quadrupole_coupling_eQVzz/h_MHz": {"HSE06": 3.72, "DD-PBE0": 3.74, "r²SCAN": 3.75, "PBEsol": 3.46}, "η_in_HSE06": 0.0}, {"nucleus": "¹⁴N", "count": 6, "place_Å": "1.25 0.68 3.32", "from_the_nearest_atom_with_the_most_spin_Å": 3.61, "neighbours": "3 B at 1.45 Å", "spin_on_each_atom": {"HSE06": 0.005, "DD-PBE0": 0.005, "r²SCAN": 0.005, "PBEsol": 0.005}, "spin_in_its_sphere_in_HSE06": {"p": 0.003}, "isotropic_a_MHz": {"HSE06": 0.46, "DD-PBE0": 0.46, "r²SCAN": 0.58, "PBEsol": 0.36}, "core's_part_of_a_in_HSE06_MHz": -0.25, "axial_b_MHz": {"HSE06": 0.35, "DD-PBE0": 0.35, "r²SCAN": 0.4, "PBEsol": 0.35}, "principal_values_in_HSE06_MHz": [1.17, 0.11, 0.1], "axis_of_b_in_HSE06": "0.27 0.16 0.95", "quadrupole_coupling_eQVzz/h_MHz": {"HSE06": -0.08, "DD-PBE0": -0.09, "r²SCAN": -0.01, "PBEsol": 0.16}}, {"nucleus": "¹⁴N", "count": 3, "place_Å": "0.00 -4.35 -0.01", "from_the_nearest_atom_with_the_most_spin_Å": 4.35, "neighbours": "3 B at 1.44 to 1.45 Å", "spin_on_each_atom": {"HSE06": 0.007, "DD-PBE0": 0.007, "r²SCAN": 0.009, "PBEsol": 0.011}, "spin_in_its_sphere_in_HSE06": {"p": 0.005}, "isotropic_a_MHz": {"HSE06": 0.34, "DD-PBE0": 0.34, "r²SCAN": 0.6, "PBEsol": 0.28}, "core's_part_of_a_in_HSE06_MHz": -0.4, "axial_b_MHz": {"HSE06": 0.36, "DD-PBE0": 0.35, "r²SCAN": 0.44, "PBEsol": 0.58}, "principal_values_in_HSE06_MHz": [1.06, -0.1, 0.06], "axis_of_b_in_HSE06": "0.00 0.00 1.00", "quadrupole_coupling_eQVzz/h_MHz": {"HSE06": 0.1, "DD-PBE0": 0.11, "r²SCAN": 0.06, "PBEsol": -0.03}, "η_in_HSE06": 0.05}], "agreement_between_methods": {"about": "Each is against HSE06. The overlap is 1 − Σ|s − s′|/Σ(|s| + |s′|) over all atoms, and is 1 where their spins are the same. The counts and the mean are over the shells above that have a principal value of 5 MHz or more in HSE06, and the mean is of the changes' sizes, in the principal value whose axis lies nearest to that of HSE06's largest. DD-PBE0 has nearly HSE06's share of exact exchange in this host, so their agreement is little test.", "DD-PBE0": {"overlap_of_the_atoms'_spins": 1.0, "shells_with_the_same_sign_of_a": "2 of 2", "same_strongest_shell": true, "mean_change_in_the_largest_principal_value_percent": 0}, "r²SCAN": {"overlap_of_the_atoms'_spins": 0.96, "shells_with_the_same_sign_of_a": "2 of 2", "same_strongest_shell": true, "mean_change_in_the_largest_principal_value_percent": 16}, "PBEsol": {"overlap_of_the_atoms'_spins": 0.9, "shells_with_the_same_sign_of_a": "2 of 2", "same_strongest_shell": true, "mean_change_in_the_largest_principal_value_percent": 19}}, "host_crystal": {"space_group": "P6_3/mmc", "primitive_cell_Å": ["2.5040 0.0000 0.0000", "-1.2520 2.1685 0.0000", "0.0000 0.0000 6.6610"], "supercell_matrix": [[-2, 3, -1], [-2, 3, 1], [5, 3, -1]], "nearest_image_Å": 12.8}, "run_times": ["a rough start in PBEsol or PBEsol+U, an HSE06 relaxation, and the couplings in HSE06 and then in the three other methods, in VASP (168 atoms): 1,861 s on 16 vCPUs (AMD EPYC)."]}